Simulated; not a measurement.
{"formula": "Fe3TeO8", "space_group": "P2", "property": "orbital make-up of the electronic states", "method": {"name": "r²SCAN+U (U = 2.5 eV on Fe), with Löwdin's projections of the states", "program": "our DFT code", "known_error": "In our tests on eleven compounds of Cr to Ni, VASP's U, which acts on other orbitals than our DFT code's, gave the d states 1 to 9 points more of the valence edge, in one made the lowest empty state another band's, and moved the d states' centre up by up to 0.4 eV and the anion's p down by up to 0.6 in the five where those were compared, while another choice of orbitals often changes a share by 10 to 60% of itself."}, "notes": ["Our DFT code projects the states on free atoms' orbitals, made orthogonal by Löwdin's method, and our own script averages over energy, so counts and shares are approximate.", "A shell's centre is the mean energy of the middle 80% of its filled states, over all its element's atoms, and its marks are the means around their 10% and 90% points. Its count includes its share of the bonds, so a formally empty shell has one too.", "What a shell has below the lowest energy that is counted, as in the 2s bands of N, O and F, is left out, so its count can be short.", "Energies are from the valence-band top, and states are counted down to −12 eV, or −17 for Te 5s. A shell may have gaps between its marks, so its centre is a mean and needn't be a level. Weight in a distant band can pull a mark far out, and the centre too.", "The U lowers the filled states of the shell that it acts on and raises the empty ones, so these figures depend on its size.", "The shares of the highest filled and the lowest empty state are means over any states that are degenerate with them. Those within 0.3 eV can differ, since a flatter band nearby can outweigh that state.", "The rest of the states lies in shells that aren't named, such as most elements' outer s, or in no orbital, as between the atoms. Most metals' empty p shells aren't projected on, so their neighbours' counts and shares take in part of that weight.", "These states are calculated without spin–orbit coupling, which would split Te 5p.", "The remaining notes are on the crystal's structure and ground state.", "In our tests on oxides, the gap in r²SCAN with a U missed measured ones by 0.5 eV on average, and was about as often too wide as too narrow.", "r²SCAN+U can choose the wrong magnetic order, or give one to a crystal that really has none."], "caution": "The crystal's structure or ground state is in some doubt; see the notes after the results.", "structure": {"cell": {"a": 4.554, "b": 5.546, "c": 4.953, "beta": 90.86}, "sites": [["Fe", "1a", 0, 0, 0], ["Fe", "1b", 0, 0.3188, 0.5], ["Fe", "1c", 0.5, 0.4798, 0], ["Te", "1d", 0.5, 0.8096, 0.5], ["O", "2e", 0.2098, 0.275, 0.8165], ["O", "2e", 0.247, 0.0443, 0.334], ["O", "2e", 0.2741, 0.7759, 0.8206], ["O", "2e", 0.269, 0.5507, 0.3315]], "relaxed_in": "r²SCAN+U (U = 2.5 eV on Fe)", "starting_structure": "a calculated one from the Alexandria database"}, "values": {"filled_shells": {"Fe 3d": {"electrons_per_atom": 5.6, "centre_eV": -5.65, "lower_mark_eV": -7.2, "upper_mark_eV": -1.8}, "Te 5s": {"electrons_per_atom": 0.7, "centre_eV": -10.11, "lower_mark_eV": -10.4, "upper_mark_eV": -7.5}, "Te 5p": {"electrons_per_atom": 1.2, "centre_eV": -5.91, "lower_mark_eV": -7.4, "upper_mark_eV": -3.3}, "O 2p": {"electrons_per_atom": 5.1, "centre_eV": -2.95, "lower_mark_eV": -6.5, "upper_mark_eV": -0.7}}, "shares_within_0.3_eV_of_the_valence_band_top_percent": {"O 2p": 80, "Fe 3d": 17, "the rest": 2}, "shares_within_0.3_eV_of_the_conduction_band_bottom_percent": {"O 2p": 64, "Fe 3d": 31, "the rest": 5}, "shares_of_the_highest_filled_state_percent": {"O 2p": 80, "Fe 3d": 18, "the rest": 2}, "shares_of_the_lowest_empty_state_percent": {"O 2p": 59, "Fe 3d": 35, "Te 5s": 1, "the rest": 5}, "other_spins_edge_below_the_valence_band_top_eV": 0.24, "other_spins_edge_above_the_conduction_band_bottom_eV": 1.64, "top_and_bottom_have_opposite_spins": false}, "ground_state": {"method": "r²SCAN+U", "program": "our DFT code", "energy_above_hull_meV_per_atom": 71, "magnetic_order": "ferrimagnetic"}, "notes_on_the_results": {"notes": ["The remaining notes are on the crystal's structure and ground state.", "The electrons with a U may settle in several states, and this is the lowest that a search found in this cell."]}, "run_times": {"this_property": ["Our DFT code, r²SCAN+U single point with density of states (12 atoms, 252 k-points, 1,320-point k-mesh for the density of states, spin-polarised): 1.8 min on 16 vCPUs (AMD EPYC)."]}}